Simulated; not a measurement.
{"formula": "Pd2HfGa", "space_group": "Fm-3m", "property": "relaxed structure and ground state", "method": {"name": "optB86b-vdW", "program": "VASP 6.6.1", "in_general": "The crystal is relaxed with density functional theory in VASP, a plane-wave PAW code, using optB86b-vdW, a nonlocal van der Waals functional, with spin. DFT starts from a learned potential's guess (PET-MAD or PET-OMat) where that lies near the starting structure, and from the starting structure too where the guess goes far. A few collinear magnetic orders are tried wherever a moment survives, and the relaxation keeps the starting symmetry unless such an order lowers it. All this is at 0 K, for perfectly ordered crystals, without zero-point energy, spin–orbit coupling or a Hubbard U. VASP gives the energies, forces and stresses, and our own optimiser moves the atoms and the cell, with the stress corrected for the finite cutoff."}, "structure": {"cell": {"a": 6.378}, "sites": [["Pd", "8c", 0.25, 0.25, 0.25], ["Hf", "4a", 0, 0, 0], ["Ga", "4b", 0.5, 0.5, 0.5]], "relaxed_in": "optB86b-vdW", "starting_structure": "a calculated one from the Alexandria database", "before_relaxation": {"space_group": "Fm-3m", "cell": {"a": 6.421}, "sites": [["Pd", "8c", 0.25, 0.25, 0.25], ["Hf", "4a", 0, 0, 0], ["Ga", "4b", 0.5, 0.5, 0.5]]}}, "values": {"volume_Å3_per_atom": 16.22, "density_g_per_cm3": 11.8, "formation_energy_eV_per_atom": -0.732, "band_gap_eV": 0.0, "magnetic_order": "none"}, "notes_on_the_results": {"notes": ["Relaxed Pd₂HfGa: space group Fm-3m, 4 atoms in the primitive cell, 16.22 Å³ per atom, 11.80 g/cm³", "Neighbours: Pd has 4 Ga at 2.76 Å, 4 Hf at 2.76 Å and 6 Pd at 3.19 Å. Hf has 8 Pd at 2.76 Å and 6 Ga at 3.19 Å. Ga has 8 Pd at 2.76 Å and 6 Hf at 3.19 Å.", "Formation energy: −0.732 eV per atom, from fcc Pd (space group Fm-3m, ferromagnetic in optB86b-vdW, unlike the real metal), hcp Hf (space group P6_3/mmc) and α-Ga (space group Cmce).", "Magnetism: no moments. No lower state came from starting with parallel spins.", "Band gap (optB86b-vdW): none, so it is a metal. The density of states at the Fermi level, averaged over about 0.1 eV, is 0.58 per eV per atom."]}, "run_times": {"this_calculation": ["The learned potential PET-MAD, first guess at the structure, which DFT may not use (4 atoms): 13 s on 4 vCPUs (Intel Xeon).", "VASP, optB86b-vdW single point, 3 runs (4 atoms, light settings): from 20 s (4×4×4 k-mesh, spin-polarised) to 30 s (7×7×7 k-mesh, spin-polarised) on 16 vCPUs, summing to 74 s.", "The learned potential PET-OMat, finite-difference Hessian to precondition DFT's relaxation, 2 runs (4 atoms): 9 s each on 4 vCPUs (Intel Xeon).", "VASP, optB86b-vdW relaxation, 2 runs (4 atoms, 3 steps): 61 s (7×7×7 k-mesh) and 2.1 min (12×12×12 k-mesh) on 16 vCPUs (AMD EPYC).", "VASP, optB86b-vdW single point with band energies (4 atoms, 9×9×9 k-mesh, bands at 72 k-points): 56 s on 16 vCPUs (AMD EPYC).", "Together these used 86 vCPU-minutes."]}}